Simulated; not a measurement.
{"formula": "CaY2Au", "space_group": "Cmcm", "property": "plasma frequency and Fermi velocity", "method": {"name": "r²SCAN", "program": "The DFT code and BoltzTraP2 26.3.1", "known_error": "In our tests on 28 metals, its plasma frequencies missed the measured ones by 13% in the median and were mostly too high, most of all in the magnets Fe and FeSn, at 1.7 and 2.6 times the measured."}, "notes": ["BoltzTraP2 interpolated the bands from 396 irreducible k-points. The sums over the Fermi surface are at 300 K, without spin–orbit coupling. The plasma frequency is Drude's, unscreened. All electrons are taken to have one mean free path λ, which isn't calculated. Correlations that make electrons heavier are left out.", "These are the figures of the magnetic order that is given, and can change much with that order.", "The remaining notes are on the crystal's structure and ground state.", "r²SCAN can give a metal moments that are too large, or that the real one lacks, and can choose the wrong order."], "structure": {"cell": {"a": 3.89, "b": 12.824, "c": 9.639}, "sites": [["Ca", "4c", 0, 0.0649, 0.25], ["Y", "8f", 0, 0.3548, 0.0587], ["Au", "4c", 0, 0.7552, 0.25]], "relaxed_in": "r²SCAN", "starting_structure": "a calculated one from the Alexandria database"}, "values": {"plasma_frequency_eV": 1.94, "rms_fermi_velocity_1e5_m_per_s": 2.37, "resistivity_times_mean_free_path_1e-16_ohm_m2": 36.1, "lowest_plasma_frequency_eV": 1.63, "highest_plasma_frequency_eV": 2.32, "resistivity_times_mean_free_path_along_best_axis_1e-16_ohm_m2": 29.3, "resistivity_times_mean_free_path_along_worst_axis_1e-16_ohm_m2": 40.9, "spin_polarisation_of_current_percent": -27}, "ground_state": {"method": "r²SCAN", "program": "dft", "energy_above_hull_meV_per_atom": 87, "magnetic_order": "ferromagnetic"}, "notes_on_the_results": {"notes": ["The plasma frequency is 2.32 eV along a, 1.81 along b and 1.63 along c, with a root mean square of 1.94.", "The resistivity times λ is 29.3 × 10⁻¹⁶ Ω m² along a, 40.8 along c and 40.9 along b, with a harmonic mean of 36.1.", "The mean plasma frequency is 1.17 eV for the majority spin and 1.55 eV for the minority spin, which add in squares. In these sums the two spins have 0.37 and 0.40 states per eV and atom, with root-mean-square velocities of 2.06 and 2.63 × 10⁵ m/s. With one relaxation time, the current's spin polarisation is 27%, in favour of the minority spin."]}, "run_times": {"this_property": ["r²SCAN single point with band energies, 5 runs (8 atoms, 432 k-points, spin-polarised): from 30 s (bands at 396 k-points) to 49 s (bands at 320 k-points) on 16 vCPUs, summing to 3.4 min.", "BoltzTraP2, band interpolation and Boltzmann transport, 3 runs (8 atoms, 14 bands): from 3 s (66 irreducible k-points) to 4 s (396 irreducible k-points) on 4 vCPUs (Intel Xeon), summing to 11 s.", "Together these used 55 vCPU-minutes."]}}